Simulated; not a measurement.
{"formula": "KYb(CO3)2", "space_group": "C2/c", "property": "effective masses", "method": {"name": "r²SCAN without spin–orbit coupling or phonons, as the bare bands' conductivity masses, averaged over each edge's carriers at 300 K", "program": "The DFT code and BoltzTraP2 26.3.1", "known_error": "We have no test on magnets or on bands as narrow as its electrons', whose masses depend strongly on the functional, and whose real carriers often hop as small polarons."}, "notes": ["A carrier's mass is the harmonic mean over directions.", "The distance to the next band is the least at one k-point, among the states within 0.1 eV of the edge.", "A density-of-states mass is that of one band with both spins which would hold as many carriers.", "Spin–orbit coupling on its heavy atoms can change the masses markedly.", "The moments are held in their order, which a real crystal may have lost at 300 K. Another order, even of nearly the same energy, can halve or double a heavy mass.", "Values are capped at 50 mₑ. A heavier mass is only rough, and the interpolation's noise can make it far too light.", "Coordinates of k are in the reciprocal axes of the conventional cell.", "The remaining notes are on the crystal's structure and ground state.", "r²SCAN binds trivalent Yb too weakly, by about 0.6 eV for each Yb atom beyond its usual error, and divalent YbCl₂ by 0.4, in our tests against measurement. It also puts Yb's filled 4f levels too high, which narrows the gap of a compound of divalent Yb or closes it.", "Beside the open 4f shell of trivalent Ce, Eu or Yb, the gap in r²SCAN usually opens at the 4f levels, and was 4 to 8 times too narrow in our tests on five oxides.", "r²SCAN can choose the wrong magnetic order, or give one to a crystal that really has none."], "caution": "Some of these results are doubtful; see the notes after them.", "values": {"electron_mass_mₑ": 24, "electron_masses_by_direction_mₑ": {"along b": 16, "at 9° from a": 21, "at 9° from the normal to the ab plane": "over 50"}, "electron_density_of_states_mass_mₑ": 16, "effective_density_of_conduction_states_at_300_K_per_cm3": 1.6e+21, "conduction_bottom_at": "near k = (0, 0.78, 0)", "distance_to_the_next_conduction_band_of_its_spin_eV": 0.0, "distance_to_the_conduction_bottom_of_the_other_spin_eV": 4.51, "hole_mass_mₑ": 2.6, "hole_masses_by_direction_mₑ": {"along b": 1.4, "at 14° from the normal to the bc plane": 2.5, "at 14° from c": 23}, "hole_density_of_states_mass_mₑ": 2.6, "effective_density_of_valence_states_at_300_K_per_cm3": 1.1e+20, "valence_top_at": "Γ", "distance_to_the_next_valence_band_of_its_spin_eV": 0.05, "distance_to_the_valence_top_of_the_other_spin_eV": 0.18}, "structure": {"cell": {"a": 8.372, "b": 9.444, "c": 6.835, "beta": 110.31}, "sites": [["K", "4e", 0, 0.1235, 0.25], ["Yb", "4e", 0, 0.5926, 0.25], ["C", "8f", 0.232, 0.3763, 0.2538], ["O", "8f", 0.0836, 0.3836, 0.104], ["O", "8f", 0.1727, 0.2302, 0.727], ["O", "8f", 0.2309, 0.0196, 0.6184]], "relaxed_in": "r²SCAN", "starting_structure": "a calculated one from the Materials Project"}, "ground_state": {"method": "r²SCAN", "program": "dft", "energy_above_hull_meV_per_atom": 0, "magnetic_order": "ferromagnetic", "kind_of_order_is_decided_in_this_method": false}, "notes_on_the_results": {"notes": ["Electrons, whose edge lies at a point near k = (0, 0.78, 0): 15.9 mₑ along b, 20.7 at 9° from a and 84 at 9° from the normal to the ab plane, with a harmonic mean of 24.3. Their density-of-states mass, that of one band with both spins which would hold as many carriers as all their valleys do, is 16.0 mₑ. At the edge's own wavevector, the next band of its spin lies 0.06 eV higher. Among the states within 0.1 eV of the edge, that vertical distance falls to zero. The other spin's edge lies about 4.51 eV higher.", "HSE06 puts the conduction bottom at zone-boundary point k = (0, 1, 0), so the electrons' masses may differ from these.", "HSE06 puts the valence top at zone-boundary point k = (0, 1, 0), so the holes' masses may differ from these.", "The gap of these bands, 0.56 eV, is well under HSE06's, 4.08, so their edges may be other states than the real ones, or have other shapes.", "The remaining notes are on the crystal's structure and ground state.", "The magnetic order is undecided, since the lowest states are too close to rank with confidence."]}, "run_times": {"this_property": ["r²SCAN single point with band energies, 5 runs (20 atoms, 200 k-points, spin-polarised): from 61 s (bands at 63 k-points) to 1.9 min (bands at 320 k-points) on 16 vCPUs (AMD EPYC), summing to 7.4 min.", "BoltzTraP2, band interpolation and Boltzmann transport (20 atoms, 9 bands, 416 irreducible k-points): 6 s on 4 vCPUs (Intel Xeon).", "Together these used 2.0 vCPU-hours."]}}